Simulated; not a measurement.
{"formula": "Hf2V2O8(SO4)", "space_group": "Cc", "property": "spin–orbit splittings at the band edges", "method": {"name": "r²SCAN with spin–orbit coupling", "program": "dft", "known_error": "In our tests on 11 semiconductors with no atom heavier than tellurium, r²SCAN's split-off energies were typically 5% under the measured ones (in Carrier and Wei, arXiv:cond-mat/0403409), while its gaps are usually too narrow, and its spin splittings have had only one test against measurement (Sakano et al., arXiv:1205.3005)."}, "notes": ["The bands, and so the gap, were made self-consistent with spin–orbit coupling, with no atom moved.", "Coordinates of k are in the reciprocal axes of the conventional cell.", "The remaining notes are on the crystal's structure and ground state.", "In our tests on thirteen oxides of pentavalent V, the gap in r²SCAN was from 13% narrower than the measured one to 30% wider, and more often wider."], "values": {"r²SCAN_gap_without_the_coupling_eV": 3.46, "r²SCAN_gap_with_the_coupling_eV": 3.45, "valence_top_at": "Γ", "conduction_bottom_at": "near k = (0.06, 0.52, 0.02)", "valence_spin_splitting_meV": 0, "valence_spin_splitting_coefficient_α_eV_Å": "under 0.05", "conduction_spin_splitting_meV": 3}, "structure": {"cell": {"a": 15.86, "b": 9.116, "c": 9.53, "beta": 124.81}, "sites": [["Hf", "4a", 0, 0.2456, 0], ["Hf", "4a", 0.2198, 0.2494, 0.6469], ["V", "4a", 0.1067, 0.4635, 0.8246], ["V", "4a", 0.2494, 0.1043, 0.3223], ["S", "4a", 0.4705, 0.3866, 0.8273], ["O", "4a", 0.0263, 0.3563, 0.8482], ["O", "4a", 0.0369, 0.4168, 0.1585], ["O", "4a", 0.0588, 0.1818, 0.4835], ["O", "4a", 0.1437, 0.1591, 0.1342], ["O", "4a", 0.1795, 0.3561, 0.7879], ["O", "4a", 0.1853, 0.4374, 0.5039], ["O", "4a", 0.2311, 0.1301, 0.4796], ["O", "4a", 0.2688, 0.0772, 0.8088], ["O", "4a", 0.3491, 0.2103, 0.3621], ["O", "4a", 0.3765, 0.309, 0.7848], ["O", "4a", 0.461, 0.4584, 0.3587], ["O", "4a", 0.4809, 0.3761, 0.6843]], "relaxed_in": "r²SCAN", "starting_structure": "a guess, made by putting other elements into another crystal's structure, and relaxing or resizing it with learned potentials"}, "ground_state": {"method": "r²SCAN", "program": "dft", "energy_above_hull_meV_per_atom": 0, "magnetic_order": "none"}, "notes_on_the_results": {"notes": ["Without the coupling, neither edge is a threefold level that lies clear of the other bands, so no split-off energy is given.", "Spins at the valence edge: the band's two branches lie within 1 meV of each other. Near Γ they have no splitting that is linear in k, or one with a coefficient under 0.05 eV Å. The fit gives about 0.013, which is too small to be resolved here.", "Spins at the conduction edge: the band's two branches lie 2.9 meV apart. The edge is a valley away from the k-points at which time reversal makes them meet, so it has no linear coefficient."]}, "run_times": {"this_property": ["r²SCAN+SOC single point with band energies (34 atoms, 16 k-points, with a search for the band edges over many further k-points): 2.9 min on 16 vCPUs (AMD EPYC)."]}}